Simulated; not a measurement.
{"formula": "Sc8P4Se3", "space_group": "C2/m", "property": "electric field gradients and quadrupole couplings", "method": {"name": "r²SCAN", "program": "dft", "known_error": "In our tests on 74 crystals, 83 quadrupole couplings of various elements lay typically 10% from the measured ones, and within 25% four times in five, though small ones can be far off."}, "notes": ["The gradients are for atoms at rest. Vzz is the tensor's principal value of largest size. A coupling is the size of eQVzz/h, for the isotope's tabulated quadrupole moment Q (Stone, IAEA, INDC(NDS)-0833, 2021). A site's number counts its element's sites in the structure's order."], "caution": "Some of these results are doubtful; see the notes after them.", "structure": {"cell": {"a": 10.673, "b": 10.691, "c": 7.542, "beta": 134.84}, "sites": [["Sc", "4g", 0, 0.2424, 0], ["Sc", "4h", 0, 0.2413, 0.5], ["Sc", "4i", 0.2336, 0, 0.4815], ["Sc", "4i", 0.2399, 0, 0.9887], ["P", "2a", 0, 0, 0], ["P", "2c", 0, 0, 0.5], ["P", "4e", 0.25, 0.25, 0], ["Se", "2d", 0, 0.5, 0.5], ["Se", "4f", 0.25, 0.25, 0.5]], "relaxed_in": "r²SCAN", "starting_structure": "a calculated one from the Alexandria database"}, "values": {"sites": {"Sc1": {"Vzz_1e21_V_per_m2": -1.79, "asymmetry": 0.46, "Vzz_axis": "along a (towards a neighbouring P)", "isotope": "45Sc", "quadrupole_coupling_size_MHz": 9.51, "highest_NQR_line_MHz": 1.99}, "Sc2": {"Vzz_1e21_V_per_m2": 1.6, "asymmetry": 0.92, "Vzz_axis": "along a (towards a neighbouring Se)", "isotope": "45Sc", "quadrupole_coupling_size_MHz": 8.5, "highest_NQR_line_MHz": 1.66}, "Sc3": {"Vzz_1e21_V_per_m2": 0.91, "asymmetry": 0.82, "Vzz_axis": "along b (towards a neighbouring Se)", "isotope": "45Sc", "quadrupole_coupling_size_MHz": 4.82, "highest_NQR_line_MHz": 0.958}, "Sc4": {"Vzz_1e21_V_per_m2": -1.45, "asymmetry": 0.9, "Vzz_axis": "along b (towards a neighbouring P)", "isotope": "45Sc", "quadrupole_coupling_size_MHz": 7.72, "highest_NQR_line_MHz": 1.51}, "P1": {"Vzz_1e21_V_per_m2": 0.21, "asymmetry": 0.62}, "P2": {"Vzz_1e21_V_per_m2": 0.59, "asymmetry": 0.25}, "P3": {"Vzz_1e21_V_per_m2": -0.45, "asymmetry": 0.78}, "Se1": {"Vzz_1e21_V_per_m2": -1.51, "asymmetry": 0.71}, "Se2": {"Vzz_1e21_V_per_m2": 1.25, "asymmetry": 0.34}}}, "ground_state": {"method": "r²SCAN", "program": "dft", "energy_above_hull_meV_per_atom": 62, "magnetic_order": "none"}, "notes_on_the_results": {"notes": ["At P1, P2, P3, Se1 and Se2, a coarser mesh of k-points may change the gradient by up to a quarter, or by 0.04 × 10²¹ V/m² where it is small.", "Where the asymmetry is near 1, Vzz's sign and axis say little."]}, "run_times": {"this_property": ["r²SCAN single point with electric field gradients, 2 runs (15 atoms): 20 s (300 k-points) and 52 s (576 k-points) on 16 vCPUs (Intel Xeon)."]}}